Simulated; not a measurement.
{"formula": "Cu2AgAu2", "space_group": "P4/mbm", "property": "Mössbauer parameters", "of": {"nucleus": "197Au"}, "method": {"name": "r²SCAN", "program": "dft", "known_error": "Those of linear gold(I) were 11 to 38% too small, and those of square-planar gold(III) up to 1.9 mm/s off, most of all where the measured one is near zero."}, "notes": ["Spin–orbit coupling is left out, which can move the gradients at and beside Au. In our tests it moved some heavy elements' by next to nothing, and Bi's in Bi₂Se₃ by over half.", "Where the asymmetry is near 1, the signs and Vzz's axis say little."], "values": {"sites": {"Au": {"isomer_shift_mm_per_s": null, "quadrupole_splitting_mm_per_s": 1.68, "Vzz_1e21_V_per_m2": 13.8, "asymmetry": 0.99}}}, "structure": {"cell": {"a": 7.382, "c": 2.857}, "sites": [["Cu", "4g", 0.1207, 0.6207, 0], ["Ag", "2a", 0, 0, 0], ["Au", "4h", 0.3252, 0.8252, 0.5]], "relaxed_in": "r²SCAN", "starting_structure": "a calculated one from the Alexandria database"}, "ground_state": {"method": "r²SCAN", "program": "dft", "energy_above_hull_meV_per_atom": 59, "magnetic_order": "none"}, "notes_on_the_results": {"notes": ["The parameters are for atoms at rest. Velocities are for the γ ray of 77.3 keV. The splitting has the sign of eQVzz, for the ground level's tabulated quadrupole moment Q of +547 mb (Stone, IAEA, INDC(NDS)-0833, 2021).", "At Au the isomer shift comes out as +2.25 mm/s.", "At Au the asymmetry is so near 1 that the quadrupole splitting and Vzz have no sign.", "By Löwdin's projections in the DFT code, Au's d orbitals hold 9.77 electrons, and dxy + dx²−y² − (dxz + dyz)/2 − dz² is −0.04, with z along the axis of Vzz. These counts move charge from anions to cations, so they compare only between sites with like neighbours, and to about 0.03 electron. A positive imbalance makes Vzz more positive, but uneven p orbitals, which aren't counted, often outweigh it.", "The isomer shift is against a source in Pt, from the density at the nucleus by a straight line that is fitted to the measured shifts of 12 sites. It misses those by nearly a fifth of their range, so the shift isn't given as a value."]}, "run_times": {"this_property": ["r²SCAN single point with electric field gradients (10 atoms, 2,432 k-points): 66 s on 4 vCPUs (Intel Xeon).", "r²SCAN single point with electric field gradients on a coarser k-mesh as a check (10 atoms, 1,176 k-points): 70 s on 4 vCPUs (Intel Xeon).", "r²SCAN single point (10 atoms, 550 k-points): 43 s on 4 vCPUs (Intel Xeon).", "Together these used 12 vCPU-minutes."]}}